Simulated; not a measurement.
{"formula": "C14H14CoN2O4", "space_group": "P-1", "property": "Bader charges", "method": {"name": "r²SCAN+rVV10, with Bader's analysis of the density", "program": "our DFT code", "known_error": "In our tests on over 100 crystals, our DFT code's and VASP's mean charges of an element differed by 0.01 e in the median, and by about 0.3 e at most, in perchlorates, where our DFT code's match a calculation with all the electrons."}, "notes": ["Sites are numbered by element in the order of the structure's list, and are given only where an element's atoms differ by 0.05 e or more.", "A Bader charge is not an oxidation state: in a salt it's usually smaller, and in an alloy it also counts how the atoms share the space.", "Our own script averages the atoms' charges, and gives any maximum of the density on a bond between two like atoms of a non-metal or metalloid to those atoms.", "The remaining notes are on the crystal's structure and ground state.", "Without a U, the gap in r²SCAN+rVV10 of a compound with moments on an open d shell can be several times too narrow.", "r²SCAN+rVV10 can choose the wrong magnetic order, or give one to a crystal that really has none."], "structure": {"cell": {"a": 7.8, "b": 8.944, "c": 10.484, "alpha": 109.18, "beta": 99.83, "gamma": 99.99}, "sites": [["N", "2i", 0.158, 0.176, 0.3344], ["N", "2i", 0.1712, 0.7969, 0.9698], ["H", "2i", -0.0183, 0.6262, 0.9964], ["H", "2i", 0.0382, 0.5951, 0.2235], ["H", "2i", 0.0323, 0.9752, 0.6209], ["H", "2i", 0.0439, 0.7678, 0.4014], ["H", "2i", 0.3131, 0.3641, 0.8852], ["H", "2i", 0.3418, 0.3474, 0.3042], ["H", "2i", 0.3489, 0.5725, 0.5186], ["H", "2i", 0.3647, 0.7453, 0.7034], ["H", "2i", 0.3655, 0.9449, 0.9227], ["H", "2i", 0.3454, 0.1199, 0.6165], ["H", "2i", 0.4199, 0.4162, 0.0649], ["H", "2i", 0.4777, 0.2657, 0.9339], ["H", "2i", 0.4888, 0.8356, 0.4731], ["H", "2i", 0.4927, 0.6897, 0.3137], ["Co", "2i", 0.1672, 0.984, 0.155], ["C", "2i", 0.0458, 0.266, 0.5387], ["C", "2i", 0.0513, 0.148, 0.4159], ["C", "2i", 0.0534, 0.5227, 0.8031], ["C", "2i", 0.0635, 0.6466, 0.927], ["C", "2i", 0.1559, 0.4239, 0.5826], ["C", "2i", 0.1607, 0.5523, 0.7153], ["C", "2i", 0.2261, 0.1855, 0.9717], ["C", "2i", 0.2604, 0.3279, 0.3741], ["C", "2i", 0.2629, 0.4531, 0.4948], ["C", "2i", 0.2749, 0.7084, 0.7615], ["C", "2i", 0.2762, 0.8247, 0.8873], ["C", "2i", 0.3669, 0.3178, 0.9633], ["C", "2i", 0.388, 0.887, 0.293], ["C", "2i", 0.4844, 0.1793, 0.6287], ["O", "2i", 0.0948, 0.1108, 0.8674], ["O", "2i", 0.2215, 0.8452, 0.2845], ["O", "2i", 0.2499, 0.1572, 0.0824], ["O", "2i", 0.4446, 0.9816, 0.2343]], "relaxed_in": "r²SCAN+rVV10", "starting_structure": "a measured one from the Crystallography Open Database"}, "values": {"mean_charges_e": {"N": -1.32, "H": 0.07, "Co": 1.42, "C": 0.38, "O": -1.27}, "charges_of_unlike_sites_e": {"H1": 0.07, "H2": 0.12, "H3": 0.1, "H4": 0.13, "H5": 0.03, "H6": 0.1, "H7": 0.06, "H8": 0.09, "H9": 0.1, "H10": 0.05, "H11": 0.03, "H12": 0.07, "H13": 0.04, "H14": 0.03, "C1": -0.04, "C2": 0.53, "C3": -0.04, "C4": 0.52, "C5": -0.01, "C6": -0.02, "C7": 1.71, "C8": 0.53, "C9": -0.03, "C10": -0.02, "C11": 0.55, "C12": -0.04, "C13": 1.68, "C14": -0.04}, "mean_basin_volumes_Å3": {"N": 12.8, "H": 6.4, "Co": 9.6, "C": 9.7, "O": 15.8}}, "ground_state": {"method": "r²SCAN+rVV10", "program": "our DFT code", "energy_above_hull_meV_per_atom": 165, "magnetic_order": "antiferromagnetic"}, "notes_on_the_results": {"notes": ["The basins leave out 2% of the cell, where the density is under 0.001 electrons per bohr³.", "The remaining notes are on the crystal's structure and ground state.", "Its volume ends 5% smaller than in the measured structure from which it began. The calculation leaves out thermal and zero-point expansion."]}, "run_times": {"this_property": ["Our DFT code, r²SCAN+rVV10 single point with Bader charges (140 atoms, 48 k-points, spin-polarised): 15 min on 16 vCPUs (AMD EPYC)."]}}